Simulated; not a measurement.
{"formula": "Ti8GaSi2", "space_group": "C2/m", "property": "relaxed structure and formation energy", "method": {"name": "r²SCAN", "program": "dft", "known_error": "On alloys and other crystals with few anions or none in our tests, it missed measured formation enthalpies by 0.05 eV per atom and volumes by 1.5% on average. Its competing phases and elements may have used any of our builds. Put on one zero, their energies agreed within 0.13 meV per atom in nine of ten, but about one magnetic run in fifty ended in another state."}, "notes": ["A learned potential took the relaxation's first steps, and DFT finished it. No distortion of lower symmetry was looked for, except any that an order of spins or orbitals brings, so the crystal may be unstable against one.", "The hull is built from a list of measured and predicted phases of these elements, in the same method. Most of those were relaxed by a learned potential and then loosely by DFT, which in a few left the potential's cell as it was.", "In our tests the cohesive energies of 22 transition metals missed by 0.4 eV per atom on average, and a compound carries its elements' errors in proportion.", "The states at the Fermi level are averaged over about 0.1 eV.", "A label such as Ti1 counts that element's sites, in the structure's order.", "The formation energy is relative to ω-Ti (lower in r²SCAN than its usual form), α-Ga and diamond Si.", "Our list of phases has no other structure of this formula, so none was compared.", "r²SCAN can give a metal moments that are too large, or that the real one lacks, and can choose the wrong order."], "structure": {"cell": {"a": 13.963, "b": 4.214, "c": 6.796, "beta": 117.72}, "sites": [["Ti", "4i", 0.0932, 0, 0.4462], ["Ti", "4i", 0.1777, 0, 0.9088], ["Ti", "4i", 0.3304, 0, 0.7557], ["Ti", "4i", 0.47, 0, 0.2514], ["Ga", "2a", 0, 0, 0], ["Si", "4i", 0.304, 0, 0.3417]], "relaxed_in": "r²SCAN", "before_relaxation": {"source": "a calculated one from the Alexandria database", "space_group": "C2/m", "cell": {"a": 14.079, "b": 4.098, "c": 6.748, "beta": 114.86}, "sites": [["Ti", "4i", 0.0954, 0, 0.4509], ["Ti", "4i", 0.1767, 0, 0.9115], ["Ti", "4i", 0.3353, 0, 0.7623], ["Ti", "4i", 0.4645, 0, 0.2443], ["Ga", "2a", 0, 0, 0], ["Si", "4i", 0.2973, 0, 0.3347]]}}, "values": {"formation_energy_eV_per_atom": -0.441, "energy_above_hull_meV_per_atom": 74, "cohesive_energy_eV_per_atom": 4.95, "band_gap_eV": 0.0, "states_at_fermi_level_per_eV_per_atom": 0.6, "unenhanced_sommerfeld_coefficient_mJ_per_K2_per_mol_of_atoms": 1.4, "density_g_per_cm3": 4.77, "volume_Å3_per_atom": 16.09, "magnetic_order": "antiferromagnetic", "kind_of_order_is_decided_in_this_method": true, "net_moment_μB_per_formula_unit": 0.0, "dimensions_of_bonding": 3, "is_polar": false, "nearest_neighbours_Å": {"Ti–Si": 2.58, "Ti–Ti": 2.65, "Ti–Ga": 2.69}, "neighbours": {"Ti1": "3 Si (2 at 2.58 and 1 at 3.33 Å), 10 Ti at 2.65 to 3.41 Å and 1 Ga at 2.69 Å", "Ti2": "3 Si (1 at 2.63 and 2 at 2.79 Å), 9 Ti (6 at 2.77 to 2.80 and 3 at 3.15 to 3.41 Å) and 1 Ga at 2.82 Å", "Ti3": "3 Si (1 at 2.66 and 2 at 2.69 Å), 8 Ti at 2.77 to 3.15 Å and 2 Ga at 3.02 Å", "Ti4": "9 Ti at 2.65 to 3.34 Å, 2 Si at 2.66 and 3.08 Å and 2 Ga at 2.86 Å", "Ga": "12 Ti at 2.69 to 3.02 Å [cuboctahedron]", "Si": "11 Ti at 2.58 to 3.33 Å"}, "shortest_distances_of_other_pairs_Å": {"Ga–Si": 3.77, "Si–Si": 3.79}, "lowest_mixture_of_other_formulas": [{"formula": "Ti2Si", "space_group": "I4/mcm", "share_of_atoms": 0.545, "formation_energy_eV_per_atom": -0.714, "structure_is_by_analogy": true}, {"formula": "Ti3Ga", "space_group": "P6_3/mmc", "share_of_atoms": 0.364, "formation_energy_eV_per_atom": -0.346, "structure_is_from": "the Materials Project"}, {"formula": "Ti", "share_of_atoms": 0.091}], "energy_above_that_mixture_meV_per_atom": 74}, "run_times": {"relaxation_and_ground_state": ["The learned potential PET-MAD, first guess at the structure, which DFT may not use (11 atoms): 13 s on 4 vCPUs (Intel Xeon).", "r²SCAN single point, 2 runs (11 atoms): 12 s (60 k-points, spin-polarised) and 20 s (192 k-points, light settings) on 4 vCPUs (Intel Xeon).", "r²SCAN single point, 47 runs (spin-polarised): from 6 s (11 atoms, 192 k-points, light settings) to 2.4 min (22 atoms, 96 k-points, light settings) on 16 vCPUs, summing to 28 min.", "r²SCAN relaxation, 3 runs (spin-polarised): from 28 s (11 atoms, 243 k-points, 7 steps) to 2.0 min (22 atoms, 135 k-points, 8 steps) on 16 vCPUs, summing to 3.1 min.", "r²SCAN single point, 2 runs (11 atoms, 192 k-points, spin-polarised, light settings): 41 s to 2.7 min each on 16 vCPUs.", "r²SCAN single point with band energies (22 atoms, 240 k-points, bands at 195 k-points, spin-polarised): 2.3 min on 16 vCPUs (Intel Xeon).", "Together these used 9.8 vCPU-hours."]}}